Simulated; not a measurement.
{"formula": "Al2O3", "space_group": "Pbcn", "property": "point defect", "of": {"defect": "interstitial Li"}, "method": {"name": "r²SCAN supercell at one k-point, searched from several starting structures in PBEsol, corrected for its size, and set against HSE06's band edges", "program": "VASP 6.6.1, with our DFT code for the band edges and the permittivity, and pydefect 0.10.1 for the correction", "known_error": "This sort of defect wasn't checked systematically, but donors' levels deeper than 0.1 eV were 0.4 eV from measured ones on average, and anion vacancies' 0.6 eV; formation energies were 0.5 eV off for Schottky and Frenkel pairs, nearly all in halides, and a like calculation of neutral oxygen vacancies was 0.8 eV off."}, "notes": ["Charges from +1 to −1 were calculated, in a supercell of 80 atoms whose images lie 9.6 Å apart. There, at one mean-value k-point, away from Γ, VASP relaxed nine defect structures with PBEsol, and then, with r²SCAN, the best at each charge that the defect held. A relaxation stops, often at its first step in the second functional, once it is predicted to gain under 4 meV more in the first or 8 meV in the second, and that gain is counted. One that runs out of steps may have up to 50 meV left. The size correction (after Kumagai and Oba) uses a static permittivity of 9.9 to 13.8 by axis.", "O₂ is taken as no richer than at 1000 K and 1 bar, and all else is at 0 K.", "Only its likeliest places were calculated, so a lower one may have been missed. Only the nearest neighbours are listed, so longer bonds may be left out. HSE06 often makes so wide a gap too narrow, by a few tenths of an eV or, in the widest, by over 2 eV, so levels may lie further from one edge or both than is given, and one just inside the true gap may be missed. The edges' error also passes into the formation energies of charged states, and of those with a shallow or localised carrier.", "The remaining notes are on the crystal's structure and ground state.", "The gap in r²SCAN is typically 20 to 30% too narrow, by our tests."], "caution": "Some of these results are doubtful; see the notes after them.", "structure": {"cell": {"a": 7.018, "b": 4.798, "c": 4.939}, "sites": [["Al", "8d", 0.1093, 0.2479, 0.031], ["O", "4c", 0, 0.9501, 0.25], ["O", "8d", 0.1541, 0.393, 0.3981]], "relaxed_in": "r²SCAN", "starting_structure": "a calculated one from the Materials Project"}, "values": {"host_band_gap_eV": 7.49, "stable_charges": [1, 0], "further_charges_may_be_stable": true, "transition_levels": [{"charges": "+1/0", "above_valence_band_eV": null, "below_conduction_band_eV": null}], "formation_energy_with_fermi_level_at_valence_band_top_eV": {"+1": 0.86, "0": null}, "formation_energy_with_fermi_level_in_mid_gap_eV": 4.6, "growth_for_these_energies": {"favours_the_defect": "most", "chemical_potentials_from_elements_at_0_K_eV": {"Li": -2.52}, "in_equilibrium_with": ["elemental Al", "solid LiAl₅O₈ from the Materials Project"]}, "unpaired_electrons": {"+1": 0, "0": 1}}, "ground_state": {"method": "r²SCAN", "program": "our DFT code", "energy_above_hull_meV_per_atom": 101, "magnetic_order": "none"}, "notes_on_the_results": {"notes": ["Aligned by the mean electrostatic potential, HSE06's valence-band top lies 0.89 eV below r²SCAN's, and its conduction-band bottom 0.02 eV above r²SCAN's, whose gap is 6.57 eV with the supercell's settings. Unless it is said below, a deep level stays put while those edges move, so its depth changes by that edge's shift.", "It isn't known whether the defect can turn negative.", "At a charge of +1, it has 4 O at 1.65 to 1.83 Å and 1 Al at 1.99 Å. At a charge of 0 the defect has the localised electron. 34% of its orbital is on one Al, with 20% on one Li and 34% in all on four O nearby. The Al's 6 bonds to O, of 1.75 to 2.17 Å, change by between −0.04 and +0.45 Å. The Al moves 0.18 Å relative to those neighbours.", "From its element at 0 K, whatever else that would form, it costs 2.52 eV less.", "The following capture's numbers are only for information, and aren't settled, since the energy of one of its two charges isn't. At a charge of 0 the defect can capture a hole from the valence-band top, which frees 6.55 eV. The atoms then move, by 2.6 amu^½ Å in mass-weighted distance, and give 2.10 eV to phonons, so the emission peaks at 4.45 eV. Of that relaxation, 0.50 eV is the correction for the cell's size, mostly for the ions' polarisation beyond it. The motion and its forces are only those within the cell. By the forces that set off that motion, the phonons' mean energy is 68 meV, and so the Huang–Rhys factor is 31. That makes the band 0.89 eV wide at half its height in the cold, and 0.95 eV at 300 K. The two states' parabolas cross 2.4 eV up, which is the classical barrier to capture without light. Any error in HSE06's gap passes into these energies.", "At a charge of 0 the electron is loosely trapped. In our tests such ones came out up to 1.1 eV deeper than in HSE06, so that charge's energy and levels aren't settled.", "These numbers aren't settled, and are only for information. With the Fermi level at the valence-band top, the formation energy came out at 7.41 eV at a charge of 0. A localised carrier's energy is from an orbital of the distorted cell without it, and moves with its band edge from r²SCAN to HSE06. Counted from the valence-band top, the runs put the level (+1/0) at 6.55 eV.", "With the Fermi level at the valence-band top, the formation energy is 16.25 eV at a charge of −1. By these runs that charge is never stable, and in a larger cell the defect may not keep it.", "The remaining notes are on the crystal's structure and ground state.", "The crystal lies 101 meV per atom above another structure of this formula, a measured one (COD 2300448) in space group R-3c."]}, "run_times": {"this_property": ["Our DFT code, r²SCAN single point (20 atoms, 72 k-points): 9 s on 4 vCPUs (Intel Xeon Platinum 8375C).", "Our DFT code, HSE06 single point (20 atoms, 32 k-points): 9 s on 16 vCPUs (AMD EPYC).", "Our DFT code, r²SCAN single point with band energies (20 atoms, 96 k-points, bands at 4 k-points): 6 s on 16 vCPUs (AMD EPYC).", "Our DFT code, r²SCAN DFPT Γ-point phonons, permittivity and Born charges with their ground state (20 atoms, 72 k-points, further k-points of its own for the field's response): 20 s on 16 vCPUs (AMD EPYC).", "pydefect, finite-size charge corrections, 17 runs: 2 to 3 s each on 4 vCPUs (AMD EPYC), summing to 48 s.", "Its runs, timed or not, include those on the perfect crystal, and any on an element, but not those behind its hull of competing phases."]}}